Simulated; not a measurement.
{"property": "adsorption energy", "adsorbate": "NH", "adsorbate_name": "imidogen", "adsorbate_formula": "HN", "surface": "bare RuAl(110)", "series": ["Adsorption of NHx on bare RuAl(110), changing the number of H", "Adsorption of NH on bare silicides and aluminides, changing the compound"], "definition": "The energy of the slab with one adsorbate, less those of the relaxed clean slab and the free adsorbate, so that a negative one means binding. It has no zero-point, thermal or spin–orbit term.", "method": "Plane-wave PAW DFT, with a dipole correction and Gaussian smearing of 0.2 eV, extrapolated to none. r²SCAN+rVV10 relaxed the slabs at a cutoff of 570 eV with a shifted 2×2 mesh, and their energies are single points with a Γ-centred 3×3 mesh. rev-vdW-DF2, vdW-DF2 and RPBE each relaxed the lowest structure and its references again, with no search of its own (so a looser form may be lower in it) and with the slab scaled to its own lattice, at 510 eV (570 for vdW-DF2). The free adsorbate is in a box, at Γ with 0.01 eV of smearing. The DFT code's cutoffs are the middle of a smooth edge, and its single points have its search for lower electronic states. The slab's runs have no spin, though r²SCAN+rVV10 would lower the clean one's free energy at this smearing by 0.04 eV by making it magnetic, which is probably an artefact.", "slab": "The slab was cut from the bulk crystal, with 4 atomic layers. The lowest 2 are held at the bulk's places. Its cell has 32 Ru and 32 Al, and one adsorbate on one side, which is 1.00 per nm².", "search": "The learned potential PET-MAD with D3 and another learned potential proposed poses from 208 starts and 24 further moves. DFT took a few steps in 5 trials, and went on to relax 3. The search was for the whole molecule, and didn't look for its reactions, whose products may lie much lower. Starts were put in contact, so a barrier may lie between the gas and a structure here.", "known_errors": "Against 21 measured energies of atoms, CH₃, CO and NO on late transition metals, most at a higher coverage than ours, r²SCAN+rVV10 failed our check. It missed them by 0.55 eV on average (23% of their mean), always binding too strongly, and changes between like cases by 0.14 eV (38%). The other methods' errors in the energies were 20% in rev-vdW-DF2, 8% in vdW-DF2 and 8% in RPBE. For CO and NO alone r²SCAN+rVV10's error was 51%, and it put CO on another site on 4 of 5 metals where it is measured on top. Against the RPA on its own structures, on Cu, Ru, Mo and TiN, r²SCAN+rVV10 bound molecules more strongly by 0.42 eV on average (44%, in 38 cases), and atoms and radicals by 0.45 eV (12%, in 17). rev-vdW-DF2 did so by 21% and 13%. In 70 random cases, two searches that were at least as thorough as this one differed by over 0.05 eV in five (by up to 1.2 eV, or about 50%), and in a sixth only one of them found a minimum with the molecule whole. So a lower structure is missed in a few per cent or more. In 25 cases, 1.3 to 2 times the area moved the energy by 0.02 eV on average (1%), and 0.19 at most. On ten metallic faces two more held layers moved CO's and O's energies by 0.06 eV on average (2%), and by 0.13 at most.", "adsorption_energy_eV": {"r²SCAN+rVV10": -5.04, "rev-vdW-DF2": -5.15, "vdW-DF2": -4.59, "RPBE": -4.49}, "agreement": "The 4 functionals agree on the sign. They span 0.66 eV, or 13% of r²SCAN+rVV10's value.", "in_r²SCAN+rVV10": {"geometry": {"about": "A bond here is a distance within 0.4 Å of the sum of two covalent radii, or 0.3 Å with H.", "binding": "Its N is bonded to 1 Al and 2 Ru of the surface, in a hollow with no atom of the next layer beneath it.", "bonds_to_the_surface": {"adsorbate N to surface Ru": {"ang": [2.02, 2.02], "bond_index_ICOBI": [0.58, 0.58]}, "adsorbate N to surface Al": {"ang": [1.87], "bond_index_ICOBI": [0.66]}}, "height_of_its_lowest_N_over_the_outermost_Al_and_Ru_ang": 1.16, "its_most_changed_bonds_free_and_adsorbed_ang": {"N–H": [[1.04, 1.016]]}, "largest_move_in_the_slab_but_for_H_ang": {"Al": 0.19}, "shortest_distance_to_its_periodic_images_ang": 10.2}, "parts_of_the_energy_eV": {"straining_the_slab": 0.22, "straining_the_adsorbate": 0.02, "joining_the_two_in_those_shapes": -5.28}, "rVV10's_term_within_the_whole_eV": -0.13, "bader_charges_e": {"net_on_the_adsorbate's_atoms": -1.02, "at_its_closest_bonds_before_and_after": {"surface Ru": [-1.84, -1.21], "adsorbate N": [-0.32, -1.42], "surface Al": [1.72, 2.1]}}, "dipole_of_the_free_adsorbate_debye": 1.52, "work_function_clean_and_covered_eV": [4.82, 4.59], "d_band_centre_of_the_clean_site_from_the_fermi_level_eV": {"Ru": -0.92}, "moments_muB": {"free_adsorbate": 2.0, "clean_slab": 0.0, "slab_with_the_adsorbate": 0.0, "of_which_on_the_adsorbate_by_hirshfeld": 0.0}, "vibrations": {"about": "Harmonic and unscaled. The slab is fixed but for atoms bonded to the adsorbate (unless 6.5 or more times as heavy as their partner), so some modes are partly the slab's. The zero-point change is with all of it fixed. The adsorbed list has only modes with over 12% of their kinetic energy on the adsorbate. Modes against the surface are rough, and those under 100 cm⁻¹ aren't listed.", "free_per_cm": [3262], "adsorbed_per_cm": [3481, 736, 711, 632, 453, 424, 259, 207], "change_of_zero_point_energy_on_adsorption_eV": 0.19}, "other_relaxed_structures": [{"binding": "Its N is bonded to 2 Al and 2 Ru of the surface.", "closest_bonds": ["adsorbate N to surface Al, 1.92 Å", "adsorbate N to surface Al, 1.92 Å"], "energy_from_the_same_zero_eV": -4.96}], "structure": {"about": "In Å, from the slab's nearest atom, with z along the outward normal.", "cell_ang": [[11.907, 0.0, 0.0], [-5.954, 8.42, 0.0], [0.0, 0.0, 23.0]], "adsorbate": ["N 0.00 -1.51 1.10", "H 0.00 -1.71 2.10"], "nearest_atoms_of_the_slab": ["Al 0.00 0.00 0.00", "Ru 1.47 -2.32 0.00", "Ru -1.48 -2.32 0.00", "Al 0.00 -4.48 -0.09", "Al 0.00 -2.29 -2.15", "Al 2.98 -0.15 -0.08", "Al -2.98 -0.15 -0.09", "Ru 1.48 -0.19 -2.12", "Ru -1.48 -0.19 -2.12", "Ru 1.51 2.00 -0.06"]}}, "as_the_other_functionals_relaxed_it": {"rev-vdW-DF2": {"lattice_longer_by_percent": 0.5, "bond_from_its_N_to_Ru_ang": 2.03}, "vdW-DF2": {"lattice_longer_by_percent": 2.7, "bond_from_its_N_to_Ru_ang": 2.1}, "RPBE": {"lattice_longer_by_percent": 1.5, "bond_from_its_N_to_Ru_ang": 2.04}}, "orbital_levels_from_the_vacuum_eV": {"about": "An empty level within 1.2 eV of the vacuum is left out.", "r²SCAN+rVV10": {"free_adsorbate": {"highest_filled": -8.48, "lowest_empty": -3.37}}}, "runs_below": "They are those on the slab with its adsorbate, and any that ran out of memory. The references' had like inputs, and are left out with their warnings. The first steps were stopped after six on purpose, which the DFT code can call a failure.", "run_times": ["relaxations with a learned potential, and not DFT (66 atoms): 11 s on one shared H100.", "search for poses with the learned potential PET-MAD-S 1.6.0 and D3 (66 atoms): 297 s on 16 vCPUs (AMD EPYC).", "r²SCAN+rVV10 first steps from several poses in the DFT code, 2 runs (66 atoms): 62 to 241 s each on 8 vCPUs (AMD EPYC).", "r²SCAN+rVV10 relaxation (66 atoms): 92 s on 8 vCPUs (AMD EPYC).", "r²SCAN+rVV10 forces at displaced structures, for vibrations, in the DFT code (66 atoms): 1,995 s on 8 vCPUs (Intel Xeon).", "r²SCAN+rVV10 single point, 2 runs (66 atoms): 491 to 742 s each on 8 vCPUs (Intel Xeon).", "rev-vdW-DF2 relaxation (66 atoms): 49 s on 8 vCPUs (AMD EPYC).", "rev-vdW-DF2 single point (66 atoms): 77 s on 8 vCPUs (AMD EPYC).", "vdW-DF2 relaxation (66 atoms): 74 s on 8 vCPUs (AMD EPYC).", "vdW-DF2 single point (66 atoms): 233 s on 8 vCPUs (Intel Xeon).", "RPBE relaxation (66 atoms): 74 s on 8 vCPUs (Intel Xeon).", "RPBE single point (66 atoms): 49 s on 8 vCPUs (Intel Xeon)."]}